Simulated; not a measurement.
{"formula": "CrNi4", "space_group": "I4/m", "property": "magnetic moments under pressure", "method": {"name": "r²SCAN, from cells of slightly less and more volume with the shape and atoms relaxed, at 0 K", "program": "dft", "known_error": "In our tests of r²SCAN on three strongly magnetic metals, the net moment's fall with pressure was within 12% of the measured one in two of them, but three times too small in YFe₂, and in 29 crystals whose d ln m/d ln V was 1 or more, another meta-GGA found no magnetic order in half, and typically differed by a factor of two in the rest."}, "notes": ["The remaining notes are on the crystal's structure and ground state.", "r²SCAN puts the magnetic metals Cr, Fe and Co too low in energy beside many of their compounds, so one that has been made can seem unstable, most of all where that element is among its competing phases.", "r²SCAN can give a metal moments that are too large, or that the real one lacks, and can choose the wrong order."], "structure": {"cell": {"a": 5.565, "c": 3.491}, "sites": [["Cr", "2a", 0, 0, 0], ["Ni", "8h", 0.1982, 0.4007, 0]], "relaxed_in": "r²SCAN", "starting_structure": "a calculated one, made by putting other elements into a structure from the Materials Project or the Crystallography Open Database and relaxing it with the learned potential PET-OMat"}, "values": {"log_moment_slope_with_log_volume": 1.92, "hydrostatic_bulk_modulus_GPa": 200}, "ground_state": {"method": "r²SCAN", "program": "dft", "energy_above_hull_meV_per_atom": 45, "magnetic_order": "antiferromagnetic"}, "notes_on_the_results": {"notes": ["With 2% less and more volume (steps of 0.02 in ln V), and the shape and atoms relaxed, in the same magnetic order, the pressure changes by +4.18 and −3.80 GPa, which is a bulk modulus of 200 GPa. Each 1% of volume changes a by 0.33% and c by 0.34%.", "The integral of the spin density's size, which is 0.69 μB per atom, changes by −3.92% when squeezed and by +3.74% when stretched, so d ln m/d ln V is 1.92."]}, "run_times": {"this_property": ["r²SCAN relaxation in a fixed cell, 5 runs (10 atoms, 800 k-points, spin-polarised): from 17 s (1 step) to 30 s (3 steps) on 16 vCPUs (Intel Xeon), summing to 1.8 min."]}}